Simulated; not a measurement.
{"formula": "HfTi3N", "space_group": "Pmn2_1", "property": "surface energy and work function", "of": {"face": "(0 0 1)", "terminations": ["half a plane of N, with HfTi3 at 1.23 Å beneath it as cut", "half a plane of N, with HfTi3 at 1.19 Å beneath it as cut"]}, "method": {"name": "r²SCAN on a slab", "program": "dft", "known_error": "In our r²SCAN tests, work functions were 0.2 eV too low on average and up to 0.7 (37 faces of 16 crystals), and five elements' mean surface energies within 21% of measurement; compounds' are untested."}, "notes": ["The surface stress is rough: in our test on one face of a metal, it went from 0.8 to 1.9 N/m with the mesh and the thickness.", "The cut leaves half of one plane on each side, and a face that ends in a whole plane can have very different values.", "The cut breaks 18.7 Hf–Ti (2.97 to 3.06 Å), 18.7 Ti–Ti (2.85 to 3.04 Å), 7.8 Ti–N (2.07 to 2.09 Å) and 1.6 Hf–N (2.20 Å) bonds per nm², for the two new faces together.", "The slab's two sides differ, so its energy and stress are their means, and any pair of numbers is in the order of the terminations.", "The slab is bare and stoichiometric. A learned potential (PET-OMat) chose its cut and starting positions, from which r²SCAN relaxed it, with its middle held. A reconstruction may have been missed, and no other thickness was tried.", "The values leave out spin–orbit coupling."], "values": {"mean_surface_energy_J_per_m2": 2.47, "work_function_eV": [4.48, 4.45], "mean_tensile_surface_stress_averaged_over_directions_N_per_m": 1.1, "outer_atoms_move_out_from_slab_middle_A": [{"N": -0.27}, {"N": -0.3}]}, "structure": {"cell": {"a": 5.983, "b": 5.369, "c": 4.84}, "sites": [["Hf", "2a", 0, 0.1543, 0], ["Ti", "2a", 0, 0.8193, 0.4895], ["Ti", "4b", 0.2476, 0.6409, 0.0013], ["N", "2a", 0, 0.4947, 0.2512]], "relaxed_in": "r²SCAN", "starting_structure": "a calculated one from the Alexandria database", "slab": {"atoms": 60, "thickness_A": 14.5, "surface_cell": {"a": 5.98, "b": 10.74, "gamma": 90.0}}}, "ground_state": {"method": "r²SCAN", "program": "dft", "energy_above_hull_meV_per_atom": 53, "magnetic_order": "none"}, "notes_on_the_results": {"notes": ["Another cut of this face gives 2.47 J/m², as the mean of its two sides."]}, "run_times": {"this_property": ["The learned potential PET-OMat, first guess at the structure, which DFT may not use (10 atoms): 13 s on 4 vCPUs (Intel Xeon).", "The learned potential PET-OMat, screening and relaxations of candidate slabs, 3 runs (at most 112 atoms): from 49 s (1 face) to 5.1 min (14 faces) on 16 vCPUs, summing to 7.1 min.", "r²SCAN relaxation in a fixed cell (30 atoms, 56 k-points, cell with vacuum, 5 steps): 3.2 min on 4 vCPUs (Intel Xeon Platinum 8259CL).", "r²SCAN relaxation in a fixed cell, 3 runs (cell with vacuum): from 91 s (30 atoms, 49 k-points, 8 steps) to 5.8 min (60 atoms, 28 k-points, 7 steps) on 16 vCPUs (Intel Xeon), summing to 11 min.", "r²SCAN single point, 4 runs: from 53 s (10 atoms, 1,540 k-points) to 17 min (30 atoms, 110 k-points, cell with vacuum) on 4 vCPUs, summing to 28 min.", "r²SCAN single point, 4 runs: from 27 s (10 atoms, 1,452 k-points) to 5.0 min (60 atoms, 60 k-points, cell with vacuum) on 16 vCPUs (Intel Xeon), summing to 10 min.", "Together these used 9.6 vCPU-hours.", "These runs were for 4 cuts of its faces together."]}}